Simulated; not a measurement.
{"title": "Diffusion of Bi through RhAl, by Al vacancies", "series": ["Bi in intermetallic compounds, on a host atom's site", "Guests in RhAl, on the Al site"], "method": "Plane-wave PAW DFT in our DFT code, in a neutral periodic cell of the ideal crystal, of fixed size, at 0 K, with no zero-point energy or spin–orbit coupling. The learned potential PET-OMat-S 1.0 proposed starting structures, and gives none of the values. r²SCAN relaxed them with quicker settings: a 2×2×2 k-mesh, a smearing of 0.2 eV, coarser grids, larger cores for a host's late metals, and plane waves that fade out around 390 eV. r²SCAN's energies are single points at those structures, on a 8×8×8 mesh (interpolated from a coarser one) with that cutoff at 450 eV and a search for lower electronic and magnetic states, and are extrapolated from a smearing of 0.1 eV to none. PBEsol, RPBE and optB86b-vdW gave single points on the coarse mesh, with spin only where r²SCAN has moments and with those structures stretched to each one's own lattice, and take r²SCAN's correction for the mesh.", "search": "The potential found 7 forms and tried 40 paths between them. r²SCAN then made 8 relaxations, screened the saddles that could matter by single points, and made 2 climbing-image elastic bands, from bent starts. No saddle's vibrations were calculated. The search allows one vacancy, within 5.4 Å of the guest, and at most one host atom on a wrong site, so it leaves out clusters of vacancies. This is diffusion through the perfect lattice, while in a real film grain boundaries are often much faster.", "definitions": "The migration barrier is the highest saddle of the lowest path found on which the guest can travel without end, over the defect's lowest form. The pair has to travel as a whole, so the vacancy must also get round the guest, or leave it and come back. A binding energy is positive where the two attract. The activation energies are the highest saddle over the lone guest on its site, with and without the cost of making the vacancy, and hold at low temperature while few guests are paired. But where a vacancy costs less than the binding energy, most guests on these sites are paired in equilibrium, so the one with equilibrium vacancies counts from the pair, and equals the migration barrier. Clusters aren't allowed for. A guest that prefers another sort of site has to pay that difference too. A removed host atom goes to a reservoir at either of two limits. Each is where the host meets that pure element (face-centred cubic Rh; face-centred cubic Al) or, if that comes first, where the other element's vacancies cost nothing. Each method has its own limits, which are named as in r²SCAN. These are outer bounds, which ignore antisites, the host's other compounds and any that the guest would form. A relaxation volume is by how much the defect would swell a free crystal, and directions are on the conventional cell's three axes.", "known_errors": "Against measurements, the main method's activation energies with equilibrium vacancies, taken at a pure element's chemical potential or midway between the two and not at these records' narrower limits, were 51% off on average (2.25 eV, and at worst 101% too high, for Mo in MoSi₂) for 10 cases in TiC, ZrC, NbC, NiAl, MoSi₂, TiSi₂, CoSi₂ and TiN, and 9 were too high. That misses our mark for the values. The other functionals erred alike. The cell's size and the search's limits explain a part. The rest, which wasn't tested, is probably that real samples are off stoichiometry, and diffuse by clusters of defects or along boundaries. So diffusion in a real film may be many decades faster. The barrier wasn't checked apart from the other terms. In tests, a final mesh 1.6 times as dense moved 9 barriers by 0.01 eV on average (0.4% of their size, and 0.03 eV at most), and 21 vacancies' formation energies by 0.03 eV on average (1.4% of their size, and 0.13 eV at most). Cells of twice the size moved 14 barriers by 0.09 eV on average (3.0% of their size, and 0.39 eV at most), and 12 vacancies' formation energies by 0.07 eV on average (2.3% of their size, and 0.29 eV at most). VASP in our DFT code's place moved 7 barriers by 0.01 eV on average (0.3% of their size, and 0.02 eV at most), and 4 vacancies' formation energies by 0.01 eV on average (0.3% of their size, and 0.02 eV at most). The search can miss a lower path or form. Of 53 routes that a test searched again, twice as hard and with other potentials, 4 ended with a saddle or a resting form over 0.1 eV lower, and 2 with one that much higher, by up to 23% of the barrier. Binding energies are less sure in proportion. The denser mesh moved 7 of them by 0.03 eV on average (9% of their size, and 0.06 eV at most), and the larger cells moved 10 by 0.04 eV (10%, and 0.14 eV at most).", "doubts": ["Some of these results are doubtful; see the notes after them."], "host": {"name": "RhAl", "structure": "CsCl type", "space_group": "Pm-3m (221)", "r²SCAN lattice constants, Å": [2.979, 2.979, 2.979], "r²SCAN bulk modulus, GPa": 213, "supercell": "108 sites, at least 12.64 Å from their images", "formation energy, eV per atom": {"r²SCAN": -1.16, "PBEsol": -1.09, "RPBE": -1.06, "optB86b-vdW": -1.07}, "r²SCAN mean Bader charges, e": {"Rh": -2.15, "Al": 2.15}, "r²SCAN chemical potentials, in eV from the pure elements'": {"Rh-rich (where Al vacancies cost nothing)": {"Rh": -0.2, "Al": -2.13}, "Al-rich (where Rh vacancies cost nothing)": {"Rh": -1.98, "Al": -0.34}}}, "values": {"migration barrier, eV": {"r²SCAN": 2.32, "PBEsol": 2.21, "RPBE": 2.02, "optB86b-vdW": 2.05}, "vacancy's formation energy, eV": {"against pure Al": {"r²SCAN": 2.13, "PBEsol": 2.22, "RPBE": 1.89, "optB86b-vdW": 2.02}, "Rh-rich (where Al vacancies cost nothing)": {"r²SCAN": 0.0, "PBEsol": 0.05, "RPBE": 0.0, "optB86b-vdW": 0.0}, "Al-rich (where Rh vacancies cost nothing)": {"r²SCAN": 1.78, "PBEsol": 1.98, "RPBE": 1.59, "optB86b-vdW": 1.73}}, "activation energy with equilibrium vacancies, eV": {"Rh-rich (where Al vacancies cost nothing)": {"r²SCAN": 2.32, "PBEsol": 2.21, "RPBE": 2.02, "optB86b-vdW": 2.05}, "Al-rich (where Rh vacancies cost nothing)": {"r²SCAN": 3.22, "PBEsol": 3.39, "RPBE": 2.84, "optB86b-vdW": 3.0}}, "binding energy of the lowest pair, eV": {"r²SCAN": 0.88, "PBEsol": 0.8, "RPBE": 0.76, "optB86b-vdW": 0.78}, "activation energy at a fixed concentration of vacancies, eV": {"r²SCAN": 1.43, "PBEsol": 1.41, "RPBE": 1.26, "optB86b-vdW": 1.27}, "r²SCAN binding energy of a pair 5.16 Å apart, partly with the quicker settings, eV": 0.2, "the path's highest hop that moves the guest": {"in which": "the guest moves 2.7 Å", "its top over the lowest pair, eV": {"r²SCAN": 1.79, "PBEsol": 1.7, "RPBE": 1.48, "optB86b-vdW": 1.55}}, "directions": "That barrier is for travel in all three dimensions.", "agreement": "r²SCAN, PBEsol, RPBE and optB86b-vdW put the migration barrier from 2.02 to 2.32 eV, a spread of 13% of r²SCAN's value."}, "rates": {"about": "Each is log₁₀ of a rate in s⁻¹, as ν exp(−E/kT) with that functional's energy. ν is 7 THz, the frequency in a sine-shaped well of the limiting hop's r²SCAN height, length and mass. That leaves out the entropy and the number of equivalent hops, which can add two or more decades, and an error of 0.1 eV is 0.75 decades at 400 °C.", "one pair's passages over the highest saddle": {"100 °C": {"r²SCAN": -18.4, "PBEsol": -17.1, "RPBE": -14.4, "optB86b-vdW": -14.8}, "400 °C": {"r²SCAN": -4.5, "PBEsol": -3.7, "RPBE": -2.3, "optB86b-vdW": -2.5}, "800 °C": {"r²SCAN": 2.0, "PBEsol": 2.4, "RPBE": 3.4, "optB86b-vdW": 3.2}}}, "the lowest form, in r²SCAN": {"form": "The guest is on a site of Al, 0.14 Å from its centre. Empty site: Al (2.8 Å from the guest).", "guest's nearest atoms' distances, Å": {"Rh": [2.62, 2.62, 2.62, 2.62, 2.71, 2.71, 2.71, 2.71], "Al": [3.06, 3.06, 3.06, 3.06, 3.17]}, "guest's Bader charge, e": 0.49, "guest's Bader volume, Å³": 17.1, "guest's moment, μB": 0.0, "relaxation volume, Å³": 6.7, "atoms around the guest (x y z from it, Å)": "Rh -1.57 -1.38 -1.57; Rh 1.57 -1.38 1.57; Rh -1.57 -1.38 1.57; Rh 1.57 -1.38 -1.57; Rh 1.52 1.65 1.52; Rh -1.52 1.65 -1.51; Rh 1.52 1.66 -1.52; Rh -1.52 1.66 1.52; Al 0.00 0.13 3.06; Al 3.06 0.13 0.00; Al 0.00 0.13 -3.06; Al -3.06 0.13 0.00; Al 0.00 3.17 0.00"}, "the highest saddle, in r²SCAN": {"on a hop in which": "an atom of Al moves 2.89 Å", "that atom's nearest atoms' distances, Å": {"Rh": [2.32, 2.32, 2.33, 2.33]}, "guest's nearest atoms' distances, Å": {"Rh": [2.64, 2.64, 2.66, 2.66, 2.7, 2.7, 2.74, 2.74], "Al": [2.98, 3.04, 3.08, 3.12, 3.12, 3.15]}, "guest's Bader charge, e": 0.44, "guest's Bader volume, Å³": 17.2, "guest's moment, μB": 0.0, "relaxation volume, Å³": 13.4, "atoms around the guest (x y z from it, Å)": "Rh 1.37 -1.59 -1.60; Rh 1.37 1.59 -1.60; Rh 1.29 1.80 1.47; Rh 1.29 -1.80 1.47; Rh -1.66 -1.54 1.47; Rh -1.66 1.54 1.47; Rh -1.65 1.52 -1.57; Rh -1.65 -1.52 -1.57; Al -0.05 0.00 2.98; Al 2.76 0.00 1.28; Al -0.12 0.00 -3.08; Al -0.15 3.11 -0.08; Al -0.15 -3.11 -0.08; Al -3.15 0.00 -0.04"}, "path": {"about": "Energies here are r²SCAN's with the quicker settings, over form A, which is the lowest with the final ones. These hops can be repeated without end, and each round advances the guest by 2.11 Å along [1 1 0] on average.", "forms": {"A": {"energy, eV": 0.0, "form": "The guest is on a site of Al, 0.14 Å from its centre. Empty site: Al (2.8 Å from the guest)."}, "B": {"energy, eV": 0.62, "form": "The guest is on a site of Al, 0.02 Å from its centre. Empty site: Al (4.2 Å from the guest)."}}, "hops": [{"from": "A", "to": "B", "in which": "an atom of Al moves 2.89 Å", "top, eV": 2.26}, {"from": "B", "to": "A", "in which": "an atom of Al moves 2.89 Å", "top, eV": 2.26}, {"from": "A", "to": "A", "in which": "the guest moves 2.7 Å", "top, eV": 1.74}]}, "notes_on_the_results": {"doubts": ["A host atom's hop limits the path, and atoms can take wrong sites well under its top. Cycles with two host atoms on wrong sites weren't tried, so the barrier is an upper bound."]}, "run_times": ["r²SCAN relaxation of the perfect supercell, in our DFT code (108 atoms): 87 s on 16 vCPUs (AMD EPYC).", "r²SCAN single points at the full cutoff, on the fine mesh with a search for lower electronic states, and on the coarse mesh, in our DFT code, 6 runs (107 to 108 atoms): 43 to 53 s each on one H100.", "single points in PBEsol, RPBE, optB86b-vdW, in our DFT code, 4 runs (107 to 108 atoms): 9 to 17 s each on one H100.", "relaxations of a reference crystal or molecule in each functional, in our DFT code, 8 runs (1 to 6 atoms): 5 to 60 s each on 8 vCPUs (AMD EPYC).", "a search for forms and paths with the learned potential PET-OMat-S 1.0, which only proposes structures (107 atoms): 395 s on 8 vCPUs (AMD EPYC).", "a stretch of the search for the lowest path, which is many r²SCAN relaxations and elastic bands, in our DFT code (107 atoms): 55 s on one H100.", "a search for single sites' forms with the learned potential PET-OMat-S 1.0, which only proposes structures, 2 runs (107 to 108 atoms): 47 to 154 s each on 4 vCPUs (AMD EPYC, Intel Xeon).", "r²SCAN relaxations of one site, in our DFT code, 2 runs (107 to 108 atoms): 43 to 57 s each on 8 vCPUs (AMD EPYC, AMD EPYC 9755)."]}